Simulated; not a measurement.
{"formula": "PdGa5", "space_group": "P2_1/m", "property": "Bader charges", "method": {"name": "r²SCAN, with Bader's analysis of the density", "program": "our DFT code", "known_error": "In our tests on over 100 crystals, our DFT code's and VASP's mean charges of an element differed by 0.01 e in the median, and by about 0.3 e at most, in perchlorates, where our DFT code's match a calculation with all the electrons."}, "notes": ["Sites are numbered by element in the order of the structure's list, and are given only where an element's atoms differ by 0.05 e or more.", "A Bader charge is not an oxidation state: in a salt it's usually smaller, and in an alloy it also counts how the atoms share the space.", "Our own script averages the atoms' charges, and gives any maximum of the density on a bond between two like atoms of a non-metal or metalloid to those atoms.", "Electrons between the atoms, as in an electride, count as an atom's unless the density has a maximum there."], "caution": "The crystal's structure or ground state is in some doubt; see the notes after the results.", "values": {"mean_charges_e": {"Pd": -0.88, "Ga": 0.18}, "charges_of_unlike_sites_e": {"Ga1": 0.4, "Ga2": -0.02, "Ga3": 0.26}, "mean_basin_volumes_Å3": {"Pd": 19.2, "Ga": 17.5}}, "structure": {"cell": {"a": 3.992, "b": 12.288, "c": 4.774, "beta": 114.55}, "sites": [["Pd", "2e", 0.135, 0.25, 0.2752], ["Ga", "2e", 0.8437, 0.25, 0.6928], ["Ga", "4f", 0.2775, 0.0665, 0.5565], ["Ga", "4f", 0.4394, 0.6201, 0.8757]], "relaxed_in": "r²SCAN", "starting_structure": "a calculated one from the Alexandria database"}, "ground_state": {"method": "r²SCAN", "program": "our DFT code", "energy_above_hull_meV_per_atom": 33, "magnetic_order": "none"}, "notes_on_the_results": {"notes": ["The remaining notes are on the crystal's structure and ground state.", "The crystal's structure is within 0.1 Å of space group Cmcm.", "Another structure of this formula, a measured one (COD 1522867) in space group I4/mcm, lies 20 meV per atom below the crystal."]}, "run_times": {"this_property": ["Our DFT code, r²SCAN single point with Bader charges (12 atoms, 408 k-points): 15 s on 16 vCPUs (AMD EPYC)."]}}